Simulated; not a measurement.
{"material": "amorphous SiO₂/largely crystalline HfO₂ with an oxide layer of 75% B and 25% Ba", "family": "dipole layers between amorphous silica and largely crystalline hafnia", "design": {"dopant": "B", "codopant": "Ba", "share": 25}, "added_cations_1e14_per_cm2": {"B": 5.44, "Ba": 1.81}, "method": "Learned potentials made this structure. NEP89 quenched the two films, and PET-MAD relaxed them, and then, with every mass set to 25 u, melted the middle of the stack at 5000 K, held it at 3200 K for 4.5 ps, cooled it to 1400 K in 9 ps and then to 100 K, and relaxed it. r²SCAN at 500 eV (PAW, Γ point, dipole correction) then relaxed it for up to 12 steps, towards 0.12 eV/Å. Atoms tagged 0 stayed where the potentials put them, and those tagged 2 moved as one body. The undoped stacks' and crystalline oxides' values were calculated beforehand in the DFT code, with the same PAW files. A threshold shift is the vacuum step of a blank, which is the same stack with a layer of HfO₂, less this stack's.", "check_against_measurements": "This method missed its check: for six elements, differences between mean shifts were 0.32 V off, where 0.25 was allowed and predicting no change gives 0.44. That supports a large change's direction, and not its size. The other quantities are unchecked. No measured shift was compared for B. No measured shift was compared for Ba.", "limits": "There is no silicon channel, gate metal or fixed charge, and the layer was put at the interface by hand. The potentials have no explicit long-range electrostatics. PET-MAD's energies favour large dipoles more than r²SCAN's do, so it probably exaggerates differences between layers. The slab's free faces can set its gap. The melt's height is fixed by an assumed volume for each oxide, which the added thickness mostly repeats.", "note": "This is one small glass. Its step scatters from glass to glass by 0.6 to 1.2 V, depending on the layer, so only the mean of many is a prediction. A state's shares are as the DFT code divides it among the atoms, and another division would give other shares.", "zero_of_the_shifts": "The blank only adds HfO₂ to HfO₂, which should shift nothing, yet its vacuum step lies 0.26 ± 0.05 V from that of the stack with no layer, for an unknown cause. So the zero of these shifts is unsure by about that much, and those from the blank were mostly more negative than the measured ones.", "threshold_shift_of_all_cells_V": {"mean": -0.662, "standard_error": 0.083, "cells": 128, "mean_from_the_stack_with_no_layer": -0.397}, "r2SCAN": {"vacuum_step_hafnia_less_silica_eV": -1.595, "slab_gap_eV": 3.676, "highest_filled_state_shares": {"Si": 0.04, "O": 0.94, "Hf": 0.0, "Ba": 0.01, "B": 0.01}, "lowest_empty_state_shares": {"Si": 0.0, "O": 0.4, "Hf": 0.59, "Ba": 0.0, "B": 0.01}, "threshold_shift_V": -0.38, "largest_force_left_eV_per_angstrom": 0.088, "dopants": {"B": {"effective_coordination_number": 2.96, "oxygen_bond_angstrom": 1.373, "share_of_its_oxygens_on_Si": 0.53, "share_of_its_oxygens_on_Hf": 0.41}, "Ba": {"effective_coordination_number": 4.97, "oxygen_bond_angstrom": 2.698, "share_of_its_oxygens_on_Si": 0.33, "share_of_its_oxygens_on_Hf": 0.67}}, "Si_O_Si_bridges": 41, "oxygens_on_one_Si": 14, "O_O_bonds": 0}, "structure_from_the_learned_potentials": {"cell_angstrom": [10.5, 10.5, 29.0], "elements": "Si Si O O O Si O Si Si O O Si O O Si O O O O O O Si O O Si Si Si Si O O O Si O O O O Si O Si O O O O O Si O O O Si O O Si O Si O O Si O O O Si O Si O O O O O Si O Si O O O O Hf O Hf O Hf O O Hf O Hf Hf O O Hf O O O Hf O Hf O Hf O O O Hf O Hf O Hf Hf O Hf O O O O O O O O O O O O Hf O O O O Hf Hf O O Hf O O O Hf Hf Hf O Hf O O Hf O O O O Ba B B O O B O O Ba O B O O B O O B O", "tags": "0110110001000111101101101011110110011101111111001001001110100000110001002121111122221222211212122111112211122121112121212212121212222122211122111111111111111111111", "positions_angstrom": [[5.265, 9.789, 6.269], [7.609, 5.726, 9.329], [1.641, 7.651, 15.403], [4.364, 3.748, 6.674], [9.692, 2.614, 10.685], [2.088, 4.225, 12.109], [2.082, 4.79, 7.325], [4.171, 7.804, 8.283], [0.012, 1.104, 6.996], [3.118, 9.387, 14.106], [4.382, 6.175, 8.002], [0.307, 8.926, 6.005], [2.952, 1.602, 7.479], [6.009, 2.382, 13.566], [8.322, 9.346, 10.965], [0.391, 5.338, 15.628], [7.308, 7.4, 14.298], [5.263, 8.869, 7.647], [3.178, 5.433, 11.92], [0.409, 2.726, 15.44], [6.665, 4.502, 8.795], [5.698, 7.866, 10.736], [1.821, 2.943, 9.182], [0.81, 10.486, 6.108], [2.795, 1.109, 11.707], [8.231, 9.89, 6.242], [0.196, 6.935, 15.34], [8.601, 8.201, 13.93], [5.096, 7.334, 12.134], [2.642, 2.733, 11.797], [0.596, 0.721, 8.494], [0.462, 4.077, 14.56], [1.818, 4.242, 13.716], [3.448, 6.298, 5.634], [4.139, 8.991, 5.343], [6.685, 9.152, 10.843], [3.161, 8.014, 15.03], [7.564, 2.136, 9.79], [2.056, 1.378, 8.812], [3.901, 8.208, 16.469], [9.108, 8.404, 9.859], [4.256, 0.624, 12.142], [6.587, 6.694, 10.101], [7.696, 4.051, 12.574], [9.989, 4.199, 10.364], [5.304, 4.896, 13.301], [1.498, 8.148, 5.214], [10.365, 4.466, 8.801], [6.141, 3.672, 12.61], [6.758, 9.815, 5.583], [2.825, 8.132, 7.424], [6.318, 3.133, 9.607], [8.307, 6.558, 8.094], [2.994, 7.885, 5.817], [4.336, 8.089, 9.852], [2.583, 0.652, 10.154], [4.331, 6.114, 12.842], [8.932, 0.849, 6.633], [8.695, 8.942, 12.483], [9.318, 9.075, 5.316], [3.603, 5.219, 6.894], [0.397, 2.699, 6.886], [4.455, 2.186, 7.281], [5.073, 0.924, 6.444], [5.672, 3.456, 11.068], [0.774, 4.623, 11.257], [5.297, 2.321, 8.68], [10.45, 8.149, 7.423], [1.056, 3.74, 7.995], [8.688, 5.176, 10.42], [9.045, 8.014, 8.253], [8.076, 9.159, 7.675], [2.166, 5.593, 23.726], [1.78, 0.433, 12.842], [9.161, 5.593, 23.723], [5.604, 9.67, 17.051], [6.101, 9.479, 20.025], [2.633, 8.407, 18.308], [9.695, 9.815, 17.373], [7.17, 0.763, 19.732], [9.155, 2.784, 23.782], [2.16, 0.342, 23.732], [0.412, 1.634, 23.36], [0.416, 0.381, 21.777], [7.473, 4.839, 19.515], [9.168, 9.472, 22.263], [9.166, 0.344, 23.734], [0.412, 3.107, 21.974], [3.914, 6.883, 23.359], [6.918, 8.259, 17.474], [3.494, 1.74, 15.09], [5.663, 8.033, 23.786], [7.374, 7.998, 19.361], [5.659, 0.342, 23.719], [1.902, 1.708, 16.291], [7.421, 0.376, 21.776], [2.164, 4.22, 22.255], [6.858, 0.522, 17.787], [7.502, 3.958, 17.868], [9.282, 1.434, 19.547], [4.13, 5.496, 19.67], [5.82, 10.224, 15.216], [9.159, 4.218, 22.257], [7.399, 5.629, 21.777], [0.355, 6.056, 19.526], [3.589, 1.041, 19.639], [0.869, 1.313, 18.055], [5.656, 4.222, 22.259], [2.166, 2.785, 23.783], [3.717, 7.415, 19.419], [2.164, 8.035, 23.785], [9.966, 7.23, 13.946], [2.111, 9.887, 19.85], [0.704, 8.05, 19.066], [7.418, 8.353, 21.974], [1.737, 6.153, 17.819], [5.659, 5.591, 23.737], [8.868, 9.412, 20.079], [3.901, 0.374, 21.771], [2.132, 4.877, 20.115], [5.664, 9.464, 22.256], [5.656, 2.783, 23.783], [5.633, 4.242, 20.239], [3.914, 8.349, 21.966], [2.092, 2.187, 20.234], [3.908, 1.633, 23.353], [0.34, 2.754, 19.57], [3.91, 3.097, 21.958], [3.862, 10.138, 18.086], [7.413, 6.882, 23.361], [0.416, 8.353, 21.964], [0.418, 5.63, 21.772], [7.406, 3.103, 21.964], [0.028, 10.121, 19.161], [0.416, 6.886, 23.355], [2.165, 9.471, 22.257], [3.918, 5.626, 21.775], [4.837, 0.901, 14.0], [3.502, 2.264, 17.813], [8.846, 6.539, 19.348], [7.409, 1.636, 23.355], [9.168, 8.033, 23.786], [9.792, 4.103, 13.476], [2.294, 3.945, 16.814], [9.403, 4.194, 20.193], [8.406, 2.034, 16.333], [2.027, 10.309, 14.046], [9.451, 8.95, 16.352], [8.945, 9.352, 15.142], [5.466, 1.624, 19.951], [8.687, 1.71, 10.43], [8.794, 0.394, 10.784], [4.3, 4.582, 17.873], [6.379, 5.849, 15.983], [3.828, 6.764, 14.255], [1.417, 4.89, 17.41], [0.357, 4.338, 18.155], [6.155, 6.436, 19.28], [3.468, 3.595, 17.548], [1.392, 0.073, 15.217], [7.946, 4.132, 14.963], [8.437, 4.129, 13.728], [9.816, 7.607, 16.529]]}, "structure_after_r2SCAN": {"cell_angstrom": [10.5, 10.5, 29.0], "elements": "Si Si O O O Si O Si Si O O Si O O Si O O O O O O Si O O Si Si Si Si O O O Si O O O O Si O Si O O O O O Si O O O Si O O Si O Si O O Si O O O Si O Si O O O O O Si O Si O O O O Hf O Hf O Hf O O Hf O Hf Hf O O Hf O O O Hf O Hf O Hf O O O Hf O Hf O Hf Hf O Hf O O O O O O O O O O O O Hf O O O O Hf Hf O O Hf O O O Hf Hf Hf O Hf O O Hf O O O O Ba B B O O B O O Ba O B O O B O O B O", "tags": "0110110001000111101101101011110110011101111111001001001110100000110001002121111122221222211212122111112211122121112121212212121212222122211122111111111111111111111", "positions_angstrom": [[5.265, 9.789, 6.269], [7.608, 5.728, 9.325], [1.689, 7.752, 15.529], [4.364, 3.748, 6.674], [9.692, 2.63, 10.689], [2.116, 4.223, 12.05], [2.082, 4.79, 7.325], [4.171, 7.804, 8.283], [0.012, 1.104, 6.996], [3.153, 9.421, 14.105], [4.382, 6.175, 8.002], [0.307, 8.926, 6.005], [2.952, 1.602, 7.479], [6.006, 2.399, 13.55], [8.336, 9.359, 10.943], [0.458, 5.394, 15.555], [7.42, 7.325, 14.233], [5.263, 8.869, 7.647], [3.214, 5.419, 11.833], [0.423, 2.769, 15.362], [6.665, 4.502, 8.795], [5.707, 7.877, 10.723], [1.818, 2.94, 9.181], [0.81, 10.486, 6.108], [2.821, 1.108, 11.676], [8.231, 9.89, 6.242], [0.261, 6.993, 15.324], [8.666, 8.207, 13.889], [5.114, 7.346, 12.128], [2.669, 2.73, 11.757], [0.596, 0.721, 8.494], [0.485, 4.131, 14.498], [1.844, 4.256, 13.654], [3.448, 6.298, 5.634], [4.139, 8.991, 5.343], [6.699, 9.159, 10.826], [3.194, 8.031, 15.0], [7.561, 2.155, 9.799], [2.056, 1.378, 8.812], [4.037, 8.164, 16.385], [9.12, 8.406, 9.853], [4.289, 0.63, 12.098], [6.584, 6.697, 10.089], [7.69, 4.08, 12.547], [9.989, 4.211, 10.36], [5.298, 4.918, 13.293], [1.498, 8.148, 5.214], [10.365, 4.466, 8.801], [6.137, 3.693, 12.6], [6.758, 9.815, 5.583], [2.825, 8.132, 7.424], [6.311, 3.139, 9.607], [8.307, 6.558, 8.094], [2.994, 7.885, 5.817], [4.337, 8.098, 9.851], [2.592, 0.637, 10.136], [4.322, 6.118, 12.789], [8.932, 0.849, 6.633], [8.718, 8.986, 12.464], [9.318, 9.075, 5.316], [3.603, 5.219, 6.894], [0.397, 2.699, 6.886], [4.455, 2.186, 7.281], [5.073, 0.924, 6.444], [5.659, 3.472, 11.064], [0.794, 4.632, 11.223], [5.297, 2.321, 8.68], [10.45, 8.149, 7.423], [1.056, 3.74, 7.995], [8.695, 5.194, 10.416], [9.045, 8.014, 8.253], [8.076, 9.159, 7.675], [2.239, 5.516, 23.641], [1.807, 0.433, 12.804], [9.235, 5.516, 23.638], [5.684, 9.642, 16.977], [6.184, 9.415, 19.947], [2.705, 8.352, 18.218], [9.713, 9.8, 17.341], [7.244, 0.72, 19.66], [9.228, 2.706, 23.697], [2.234, 0.265, 23.647], [0.486, 1.557, 23.275], [0.49, 0.304, 21.692], [7.555, 4.782, 19.426], [9.241, 9.395, 22.178], [9.24, 0.267, 23.649], [0.485, 3.03, 21.889], [3.987, 6.806, 23.274], [7.002, 8.229, 17.393], [3.515, 1.728, 15.036], [5.736, 7.956, 23.701], [7.454, 7.94, 19.272], [5.732, 0.265, 23.634], [1.911, 1.735, 16.222], [7.494, 0.298, 21.691], [2.238, 4.143, 22.17], [6.924, 0.492, 17.72], [7.58, 3.879, 17.798], [9.357, 1.384, 19.51], [4.216, 5.454, 19.585], [5.907, 10.254, 15.163], [9.232, 4.141, 22.172], [7.473, 5.552, 21.691], [0.433, 6.018, 19.463], [3.659, 0.979, 19.561], [0.917, 1.288, 17.978], [5.73, 4.146, 22.174], [2.239, 2.708, 23.698], [3.801, 7.377, 19.328], [2.237, 7.958, 23.699], [10.107, 7.342, 13.902], [2.19, 9.824, 19.771], [0.773, 8.003, 18.988], [7.491, 8.276, 21.889], [1.844, 6.118, 17.766], [5.732, 5.514, 23.652], [8.947, 9.35, 20.01], [3.975, 0.296, 21.686], [2.206, 4.802, 20.034], [5.738, 9.387, 22.17], [5.729, 2.706, 23.698], [5.713, 4.194, 20.152], [3.988, 8.272, 21.881], [2.156, 2.11, 20.164], [3.982, 1.556, 23.267], [0.413, 2.712, 19.488], [3.984, 3.02, 21.873], [3.934, 10.093, 18.0], [7.486, 6.805, 23.275], [0.49, 8.276, 21.879], [0.491, 5.553, 21.686], [7.479, 3.026, 21.879], [0.103, 10.078, 19.108], [0.49, 6.81, 23.269], [2.238, 9.394, 22.172], [3.991, 5.549, 21.69], [4.86, 0.889, 13.96], [3.554, 2.235, 17.75], [8.923, 6.485, 19.278], [7.482, 1.559, 23.27], [9.242, 7.956, 23.701], [9.799, 4.221, 13.429], [2.366, 3.927, 16.733], [9.471, 4.138, 20.112], [8.414, 1.921, 16.16], [2.042, 10.332, 14.018], [9.448, 8.939, 16.326], [8.943, 9.359, 15.12], [5.538, 1.563, 19.893], [8.688, 1.726, 10.424], [8.802, 0.406, 10.752], [4.382, 4.545, 17.786], [6.438, 5.82, 15.966], [3.72, 6.762, 14.162], [1.512, 4.864, 17.364], [0.435, 4.321, 18.078], [6.228, 6.385, 19.186], [3.544, 3.559, 17.466], [1.384, 0.1, 15.17], [7.965, 4.099, 14.927], [8.446, 4.17, 13.69], [9.806, 7.593, 16.488]]}, "run_times": ["melt and quench of 2 cells with the learned potential PET-MAD, 64 runs (163 atoms): 2,264 to 5,945 s each on 4 vCPUs (AMD EPYC, Intel Xeon).", "r²SCAN relaxation, 128 runs (163 atoms): 100 to 1,123 s each on 16 vCPUs (AMD EPYC, Intel Xeon).", "HSE06 single point, 4 runs (163 atoms): 363 to 443 s each on 16 vCPUs (AMD EPYC)."]}